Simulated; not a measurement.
{"title": "Ni dissolved in PtAl₂", "series": ["Guests in PtAl₂, on the Al site", "Guests in PtAl₂, on the Pt site", "Ni in intermetallic compounds, on a host atom's site"], "method": "Plane-wave PAW DFT in our DFT code, in a neutral periodic cell of the ideal crystal, of fixed size, at 0 K, with no zero-point energy or spin–orbit coupling. The learned potential PET-OMat-S 1.0 proposed starting structures, and gives none of the values. r²SCAN relaxed them with quicker settings: a 2×2×2 k-mesh, a smearing of 0.2 eV, coarser grids, larger cores for a host's late metals, and plane waves that fade out around 390 eV. r²SCAN's energies are single points at those structures, on a 6×6×6 mesh (interpolated from a coarser one) with that cutoff at 570 eV and a search for lower electronic and magnetic states, and are extrapolated from a smearing of 0.1 eV to none. PBEsol, RPBE and optB86b-vdW gave single points on the coarse mesh, with spin only where r²SCAN has moments and with those structures stretched to each one's own lattice, and take r²SCAN's correction for the mesh.", "definitions": "A solution energy is that of putting one guest atom in the crystal, and is positive where that costs energy. The guest comes from face-centred cubic Ni, whose atoms' moments, in μB, are 0.7 in r²SCAN, 0.6 in PBEsol, 0.7 in RPBE and 0.6 in optB86b-vdW. A removed host atom goes to a reservoir at either of two limits. Each is where the host meets that pure element (face-centred cubic Pt; face-centred cubic Al) or, if that comes first, where the other element's vacancies cost nothing. Each method has its own limits, which are named as in r²SCAN. These are outer bounds, which ignore antisites, the host's other compounds and any that the guest would form. A relaxation volume is by how much the defect would swell a free crystal, from the cell's pressure. The strain energy is roughly what that swelling would take off the solution energy, and hasn't been taken off. A route's highest saddle includes the making of any vacancy, and so is its activation energy in equilibrium, along its easiest direction. Routes and sites that aren't listed aren't compared, and may be lower.", "known_errors": "These solution energies haven't been checked against measurements. In compounds, activation energies were on average 51% off the measured ones, and 9 of 10 were too high. That misses our mark for the values. In tests, a final mesh 1.6 times as dense moved 9 solution energies by 0.03 eV on average (0.9% of their size, and 0.06 eV at most). Cells of twice the size moved 15 solution energies by 0.05 eV on average (1.4% of their size, and 0.19 eV at most). VASP in our DFT code's place moved 9 solution energies by 0.01 eV on average (0.3% of their size, and 0.03 eV at most).", "doubts": ["Some of these results are doubtful; see the notes after them."], "host": {"name": "PtAl₂", "structure": "fluorite", "space_group": "Fm-3m (225)", "r²SCAN lattice constants, Å": [5.906, 5.906, 5.906], "r²SCAN bulk modulus, GPa": 141, "supercell": "96 sites, at least 11.81 Å from their images", "formation energy, eV per atom": {"r²SCAN": -0.97, "PBEsol": -0.87, "RPBE": -0.88, "optB86b-vdW": -0.88}, "r²SCAN mean Bader charges, e": {"Pt": -4.03, "Al": 2.02}, "r²SCAN chemical potentials, in eV from the pure elements'": {"Pt-rich": {"Pt": 0.0, "Al": -1.45}, "Al-rich": {"Pt": -2.9, "Al": 0.0}}}, "sites": {"on the Pt site": {"solution energy, eV": {"against pure Pt": {"r²SCAN": 1.64, "PBEsol": 1.37, "RPBE": 1.41, "optB86b-vdW": 1.35}, "Pt-rich": {"r²SCAN": 1.64, "PBEsol": 1.37, "RPBE": 1.41, "optB86b-vdW": 1.35}, "Al-rich": {"r²SCAN": -1.26, "PBEsol": -1.22, "RPBE": -1.23, "optB86b-vdW": -1.3}}, "agreement": "r²SCAN, PBEsol, RPBE and optB86b-vdW put its value against pure Pt from 1.35 to 1.64 eV, a spread of 18% of r²SCAN's value.", "in r²SCAN": {"guest's nearest atoms' distances, Å": {"Al": [2.46, 2.46, 2.46, 2.46, 2.46, 2.46, 2.46, 2.46]}, "guest's Bader charge, e": -3.6, "guest's Bader volume, Å³": 30.7, "guest's moment, μB": 0.0, "relaxation volume, Å³": -6.5, "those distances in the perfect crystal, Å": {"Al": [2.56, 2.56, 2.56, 2.56, 2.56, 2.56, 2.56, 2.56]}, "guest's distance from the site, Å": 0.0, "largest move of a host atom, Å": 0.1, "strain energy of the fixed cell, eV": 0.01, "atoms around the guest (x y z from it, Å)": "Al 1.42 -1.42 -1.42; Al -1.42 -1.42 -1.42; Al -1.42 -1.42 1.42; Al 1.42 1.42 -1.42; Al -1.42 1.42 -1.42; Al 1.42 -1.42 1.42; Al 1.42 1.42 1.42; Al -1.42 1.42 1.42"}}, "on the Al site": {"solution energy, eV": {"against pure Al": {"r²SCAN": 1.52, "PBEsol": 1.44, "RPBE": 1.28, "optB86b-vdW": 1.39}, "Pt-rich": {"r²SCAN": 0.07, "PBEsol": 0.15, "RPBE": -0.04, "optB86b-vdW": 0.07}, "Al-rich": {"r²SCAN": 1.52, "PBEsol": 1.44, "RPBE": 1.28, "optB86b-vdW": 1.39}}, "agreement": "r²SCAN, PBEsol, RPBE and optB86b-vdW put its value against pure Al from 1.28 to 1.52 eV, a spread of 16% of r²SCAN's value.", "in r²SCAN": {"guest's nearest atoms' distances, Å": {"Pt": [2.53, 2.53, 2.54, 2.54], "Al": [2.92, 2.92, 2.92, 2.93, 2.93, 2.93]}, "guest's Bader charge, e": 0.11, "guest's Bader volume, Å³": 13.9, "guest's moment, μB": 0.0, "relaxation volume, Å³": -4.6, "those distances in the perfect crystal, Å": {"Pt": [2.56, 2.56, 2.56, 2.56], "Al": [2.95, 2.95, 2.95, 2.95, 2.95, 2.95]}, "guest's distance from the site, Å": 0.0, "largest move of a host atom, Å": 0.04, "strain energy of the fixed cell, eV": 0.01, "atoms around the guest (x y z from it, Å)": "Pt 1.46 -1.46 -1.46; Pt 1.46 1.46 1.46; Pt -1.47 -1.46 1.47; Pt -1.47 1.47 -1.46; Al 0.00 0.00 -2.92; Al 0.00 -2.92 0.00; Al 2.92 0.00 0.00; Al -2.93 0.00 0.00; Al 0.00 2.93 0.00; Al 0.00 0.00 2.93"}}}, "compared": {"Pt-rich": {"lowest of these sites": {"r²SCAN": "Al site", "PBEsol": "Al site", "RPBE": "Al site", "optB86b-vdW": "Al site"}, "each route's highest saddle over the guest on its lowest site, eV": {"by Al vacancies": {"r²SCAN": 1.96, "PBEsol": 2.11, "RPBE": 1.57, "optB86b-vdW": 1.89}}}, "Al-rich": {"lowest of these sites": {"r²SCAN": "Pt site", "PBEsol": "Pt site", "RPBE": "Pt site", "optB86b-vdW": "Pt site"}, "each route's highest saddle over the guest on its lowest site, eV": {"by Al vacancies": {"r²SCAN": 6.19, "PBEsol": 6.08, "RPBE": 5.39, "optB86b-vdW": 5.91}}}}, "notes_on_the_results": {"doubts": ["The route by Al vacancies has doubts, which its own record lists."]}, "run_times": ["r²SCAN relaxation of the perfect supercell, in our DFT code (96 atoms): 54 s on 16 vCPUs (Intel Xeon).", "r²SCAN single points at the full cutoff, on the fine mesh with a search for lower electronic states, and on the coarse mesh, in our DFT code, 3 runs (96 atoms): 28 to 30 s each on one H100.", "single points in PBEsol, RPBE, optB86b-vdW, in our DFT code, 3 runs (96 atoms): 11 to 12 s each on one H100.", "relaxations of a reference crystal or molecule in each functional, in our DFT code, 8 runs (1 to 3 atoms): 6 to 21 s each on 8 vCPUs (AMD EPYC).", "a search for single sites' forms with the learned potential PET-OMat-S 1.0, which only proposes structures, 2 runs (96 atoms): 47 to 50 s each on 4 vCPUs (Intel Xeon).", "r²SCAN relaxations of one site, in our DFT code, 2 runs (96 atoms): 94 to 101 s each on 8 vCPUs (AMD EPYC 9755)."]}